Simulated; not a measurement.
{"formula": "Cu2V3W(PO4)6", "space_group": "P1", "property": "orbital make-up of the electronic states", "method": {"name": "r²SCAN+U (U = 1 eV on V and 3 eV on W), with Löwdin's projections of the states", "program": "our DFT code", "known_error": "In our tests on eleven compounds of Cr to Ni, VASP's U, which acts on other orbitals than our DFT code's, gave the d states 1 to 9 points more of the valence edge, in one made the lowest empty state another band's, and moved the d states' centre up by up to 0.4 eV and the anion's p down by up to 0.6 in the five where those were compared, while another choice of orbitals often changes a share by 10 to 60% of itself."}, "notes": ["Our DFT code projects the states on free atoms' orbitals, made orthogonal by Löwdin's method, and our own script averages over energy, so counts and shares are approximate.", "A shell's centre is the mean energy of the middle 80% of its filled states, over all its element's atoms, and its marks are the means around their 10% and 90% points. Its count includes its share of the bonds, so a formally empty shell has one too.", "What a shell has below the lowest energy that is counted, as in the 2s bands of N, O and F, is left out, so its count can be short.", "Energies are from the Fermi level, and states are counted down to −12 eV. A shell may have gaps between its marks, so its centre is a mean and needn't be a level. Weight in a distant band can pull a mark far out, and the centre too.", "The U lowers the filled states of the shell that it acts on and raises the empty ones, so these figures depend on its size.", "Densities of states are of both spins, and are converged to about 5%, except beside narrow peaks and in dips. Those at the Fermi level are averaged over about 0.1 eV, so beside a steep edge they take in its tail.", "The rest of the states lies in shells that aren't named, such as most elements' outer s, or in no orbital, as between the atoms. Most metals' empty p shells aren't projected on, so their neighbours' counts and shares take in part of that weight.", "These states are calculated without spin–orbit coupling, which would split W 5d.", "The remaining notes are on the crystal's structure and ground state.", "r²SCAN binds monovalent Cu in oxides too weakly against divalent Cu and the metal, by about 0.1 eV for each Cu atom in our test against measurement. So it makes Cu₂O unstable against CuO and Cu, though the real one is stable.", "The magnetic orders were compared without spin–orbit coupling, which is strong on W, and can change which is lowest.", "r²SCAN+U can choose the wrong magnetic order, or give one to a crystal that really has none.", "With a U, an order of the d orbitals can distort a crystal far more than it really does."], "caution": "The crystal's structure or ground state is in some doubt; see the notes after the results.", "structure": {"cell": {"a": 8.517, "b": 8.544, "c": 8.61, "alpha": 90.37, "beta": 119.41, "gamma": 119.29}, "sites": [["Cu", "1a", 0, 0, 0], ["Cu", "1a", 0.1486, 0.3899, 0.6996], ["V", "1a", 0.4402, 0.8159, 0.8224], ["V", "1a", 0.4539, 0.3119, 0.3328], ["V", "1a", 0.8658, 0.9567, 0.5499], ["W", "1a", 0.8791, 0.4744, 0.0606], ["P", "1a", 0.3614, 0.1474, 0.925], ["P", "1a", 0.3779, 0.6345, 0.1567], ["P", "1a", 0.6534, 0.1358, 0.6495], ["P", "1a", 0.6526, 0.6373, 0.7283], ["P", "1a", 0.9415, 0.1357, 0.2271], ["P", "1a", 0.9423, 0.6209, 0.4515], ["O", "1a", 0.1207, 0.6099, 0.6185], ["O", "1a", 0.1434, 0.1495, 0.2574], ["O", "1a", 0.1573, 0.6039, 0.1066], ["O", "1a", 0.1953, 0.168, 0.7566], ["O", "1a", 0.3055, 0.1234, 0.0734], ["O", "1a", 0.3599, 0.4508, 0.1773], ["O", "1a", 0.3654, 0.981, 0.8743], ["O", "1a", 0.3798, 0.6613, 0.9827], ["O", "1a", 0.4655, 0.6164, 0.7315], ["O", "1a", 0.5026, 0.1502, 0.4667], ["O", "1a", 0.5176, 0.9443, 0.6624], ["O", "1a", 0.5561, 0.7993, 0.3367], ["O", "1a", 0.5714, 0.4903, 0.5648], ["O", "1a", 0.589, 0.3341, 0.0087], ["O", "1a", 0.7277, 0.4298, 0.3711], ["O", "1a", 0.7582, 0.2989, 0.8211], ["O", "1a", 0.7624, 0.9743, 0.035], ["O", "1a", 0.8095, 0.8423, 0.7378], ["O", "1a", 0.8122, 0.6378, 0.924], ["O", "1a", 0.8471, 0.159, 0.6506], ["O", "1a", 0.9229, 0.1008, 0.3891], ["O", "1a", 0.9428, 0.7891, 0.5085], ["O", "1a", 0.9577, 0.3204, 0.2113], ["O", "1a", 0.9792, 0.6435, 0.2903]], "relaxed_in": "r²SCAN+U (U = 1 eV on V and 3 eV on W)", "starting_structure": "a calculated one from the Materials Project"}, "values": {"filled_shells": {"Cu 3d": {"electrons_per_atom": 9.4, "centre_eV": -2.27, "lower_mark_eV": -4.7, "upper_mark_eV": -1.1}, "V 3d": {"electrons_per_atom": 3.0, "centre_eV": -3.01, "lower_mark_eV": -7.9, "upper_mark_eV": -0.4}, "W 5d": {"electrons_per_atom": 3.2, "centre_eV": -6.15, "lower_mark_eV": -10.5, "upper_mark_eV": -1.0}, "P 3p": {"electrons_per_atom": 1.0, "centre_eV": -7.18, "lower_mark_eV": -8.7, "upper_mark_eV": -4.1}, "O 2p": {"electrons_per_atom": 5.0, "centre_eV": -5.03, "lower_mark_eV": -8.7, "upper_mark_eV": -2.5}}, "states_at_the_fermi_level_per_eV_per_atom": 0.29, "mean_states_per_eV_per_atom_in_ranges_from_the_fermi_level": {"−1.5 to 0 eV": 0.22, "−0.3 to 0 eV": 0.095, "0 to 0.3 eV": 0.19, "0 to 1.5 eV": 0.093}, "shares_at_the_fermi_level_percent": {"Cu 3d": 40, "V 3d": 29, "O 2p": 22, "W 5d": 4, "P 3p": 1, "the rest": 3}, "states_at_the_fermi_level_per_eV_per_atom_of_its_element": {"Cu 3d": 2.12, "V 3d": 1.03, "W 5d": 0.43, "P 3p": 0.014, "O 2p": 0.096}}, "ground_state": {"method": "r²SCAN+U", "program": "our DFT code", "energy_above_hull_meV_per_atom": 31, "magnetic_order": "ferrimagnetic", "kind_of_order_is_decided_in_this_method": false}, "notes_on_the_results": {"notes": ["Within 1.5 eV of the Fermi level the density of states, per eV and atom and averaged over about 0.1 eV, is highest (0.42) at −1.40 eV. Unaveraged, it is under 0.002, as in a gap or a very light band, from about +0.27 to +1.07 eV.", "The remaining notes are on the crystal's structure and ground state.", "The crystal's relaxation moved far from the starting structure.", "The crystal's relaxation began in space group R3 with 36 atoms in the primitive cell, and didn't keep that symmetry.", "The magnetic order is undecided, since the lowest states are too close to rank with confidence.", "The electrons with a U may settle in several states, and this is the lowest that a search found in this cell.", "The ground state's Fermi level lies about 0.3 eV below a gap of about 0.8 eV, with 2 holes between them for every 36 atoms.", "The crystal comes out as a metal with its U, which suits insulators: a U favours moments, and an order of charges or orbitals that would open a gap can be missed."]}, "run_times": {"this_property": ["Our DFT code, r²SCAN+U single point with density of states (36 atoms, 150 k-points, 1,100-point k-mesh for the density of states, spin-polarised): 34 min on 16 vCPUs (AMD EPYC)."]}}